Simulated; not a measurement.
{"formula": "Ti2AlC", "space_group": "P6_3/mmc", "property": "phonon-limited electrical resistivity", "method": {"name": "Harmonic phonons and their coupling to the electrons by linear response in r²SCAN, without spin–orbit coupling, and then the Boltzmann equation, whose result our own script scales to the converged plasma energy", "program": "dft", "known_error": "In our tests it gave 0.35 to 1.6 times the measured resistivities of 37 compounds, and typically 0.85 times."}, "notes": ["The mesh of phonons stands for a supercell 12 Å wide. The electrons' smearing of 0.4 eV, with which the phonons were calculated, can hide a weak charge-density wave.", "The resistivity that is given without an axis is the inverse of the conductivity's mean over directions, the mean free path is a mean too, and the plasma energy a root mean square.", "In our tests on 20 superconductors, λ in r²SCAN was typically 1.5 times the value inferred from experiment."], "structure": {"cell": {"a": 3.055, "c": 13.717}, "sites": [["Ti", "4f", "1/3", "2/3", 0.5834], ["Al", "2c", "1/3", "2/3", 0.25], ["C", "2a", 0, 0, 0]], "relaxed_in": "r²SCAN", "starting_structure": "a calculated one from the Materials Project"}, "values": {"resistivity_300K_microohm_cm": 11, "resistivity_by_axis_300K_microohm_cm": {"a": 8.4, "c": 33}, "resistivity_rise_300K_percent_per_K": 0.45, "resistivity_77K_microohm_cm": 0.66, "resistivity_of_8nm_wire_along_best_of_three_axes_300K_microohm_cm": 17, "current_weighted_mean_free_path_300K_nm": 16, "drude_lifetime_300K_fs": 28, "electronic_thermal_conductivity_by_wiedemann_franz_300K_W_per_m_K": 65, "plasma_energy_eV": 4.0, "root_mean_square_fermi_speed_1e6_m_per_s": 0.52, "states_of_both_spins_at_fermi_level_per_eV_per_atom": 0.3, "electron_phonon_coupling_lambda": 0.16, "transport_electron_phonon_coupling": 0.18, "phonon_energy_below_which_half_of_the_transport_coupling_lies_meV": 34}, "measured": ["The measured resistivity is 36 μΩ cm, at room temperature (quoted on the web site research.coe.drexel.edu).", "A measured resistivity includes scattering by defects, and in a magnet by spins.", "Measured: resistivity 22.6 μΩ cm (298 K, electrical conductivity).", "Measured: resistivity 39 μΩ cm (300 K).", "Measured: resistivity 36 μΩ cm (211 MAX phase, 300 K)."], "ground_state": {"method": "r²SCAN", "program": "dft", "energy_above_hull_meV_per_atom": 0, "magnetic_order": "none"}, "notes_on_the_results": {"notes": ["In μΩ cm, the resistivity is 1207 times the transport coupling, λ_tr, over the square of the plasma energy in eV, times 0.82 for how fully 300 K excites the phonons, and times 0.97 for the rest: the current favours the states that scatter least, and the bands change within kT of the Fermi level. The rise with temperature and the value at 77 K are by Ziman's formula, which at 77 K lay 10 to 80% above the full Boltzmann equation in our tests.", "The wire is a square one along the best of three directions at right angles, whose walls scatter every electron diffusely.", "The mean free path isn't scaled to the converged plasma energy, and its convergence with the mesh for the Fermi surface wasn't checked. With an eighth of the points on the mesh for the Fermi surface, the resistivity comes out 2% higher, and changes by up to 7% along single directions, and the wire's differs by 1%. That is usually mostly the coarser mesh's own error, and no error bar. The full mesh's density of states is within 3% of the converged one. The phonons' own mesh wasn't refined. The phonons were calculated directly at only some of the wavevectors that would double the primitive cell, so an instability there could be missed. They are only interpolated at q = (0, 0, 0.5) and q = (0.5, 0, 0.5) in the reciprocal axes of the cell that is given."]}, "run_times": {"this_property": ["r²SCAN single point, 2 runs (8 atoms): 5 s (128 k-points) and 9 s (1,024 k-points) on 4 vCPUs.", "r²SCAN relaxation (8 atoms, 432 k-points, 4 steps): 20 s on 4 vCPUs (AMD EPYC).", "r²SCAN DFPT electron–phonon coupling with its ground state, Boltzmann resistivity and Eliashberg equations (8 atoms, 432 k-points, 16-point q-mesh, 8,192-point fine k- and q-mesh): 20 min on 60 vCPUs (Intel Xeon).", "Together these used 20 vCPU-hours."]}}